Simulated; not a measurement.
{"fragment": "CH3CH(CH3)OH", "formula": "C3H8O", "covered_by": "acac*, 4 in the cell, or 2.5 a nm²", "abbreviations": {"acac": "acetylacetonate, C5H7O2"}, "face": "Ru(0001)", "about": "Part of a network of reactions for the thermal atomic layer deposition of Ru on itself. The slab was cut from the crystal at rev-vdW-DF2's lattice (a = 2.711, c = 4.276 Å), and is 6.4 Å thick, with its lowest 50% of atoms held. In rev-vdW-DF2's tests of this slab with Cl, CO and an adatom, a finer k-mesh than the energies' moved an energy of adsorption by up to 0.01 eV (0.5%), a wider cell (where the site was the same) by 0.01 eV (0.6%), and more held layers by 0.07 eV (3.3%), where the percentages are of those energies' mean size.", "method": "Plane-wave PAW DFT in our DFT code. rev-vdW-DF2 made the structures and vibrations, from starts that learned potentials proposed, and r²SCAN+rVV10, optB88-vdW and RPBE are single points on those structures. optB88-vdW is close kin to rev-vdW-DF2, so their agreement shows little. RPBE has no dispersion, so it binds large fragments too weakly, to the slab and to each other. A star marks what is adsorbed. Energies are electronic, with no zero-point energy unless they say so. PET-MAD ran with D3 dispersion. The slab is Ru100, with its lowest 50 atoms held, in a cell of 1.59 nm² by 25 Å, with a dipole correction. Its k-mesh is 2×2 shifted for structures and 3×3 shifted for energies, which are extrapolated from a Gaussian smearing of 0.2 eV. Each energy had a search for lower electronic states. rev-vdW-DF2's also tested for a magnet, and the other methods have spin only where it found one. In a bond or a structure the slab's atoms are marked (s) and the layer's (l), and z is from the slab's highest atom under the layer alone. Atoms count as bonded within 1.22 times the sum of their covalent radii plus 0.1 Å, and hollows of different stacking aren't told apart. Wavenumbers are with the slab held still, so by the reduced mass the stretch of a bond to one of its atoms is too low, by up to about half where that atom is much the lighter. The layer is held still too, so the stretch of a heavy atom's bond to one of its light atoms can be several times too low. The layer's copies are spectators, and whatever the equation names is added to them. Every structure has that same count, which stay whole on the slab but are arranged anew, and its energy is taken against the layer alone, as its own search arranged it, which needn't be the lowest way. What is added can squeeze the spectators into the rest of a small cell, which can cost more than on a wide face at this coverage. Only a metal atom that is added, bare or in a complex, may bond to spectators, and not if one of its ligands is their like. Any other bond to one counts as another species, and so as another step. Whether such a layer would form, or last at a process's temperature, isn't tested here.", "the_layer_alone_in_rev-vdW-DF2": {"copies_by_their_bonds": {"C to 1 Ru (×2); O to 1 Ru (×2)": 2, "C to 1 Ru (×3); O to 1 Ru; O to 2 Ru": 1, "C to 1 Ru; H to 1 Ru (×2); O to 1 Ru (×2)": 1}}, "known_errors": ["Against 9 binding energies of H, O and small molecules on Ru, Rh and Ir, derived from measurements, the mean absolute error was 0.33 eV (29% of the mean size) in rev-vdW-DF2, 0.49 (43%) in r²SCAN+rVV10, 0.33 (29%) in optB88-vdW and 0.29 (25%) in RPBE. In rev-vdW-DF2, all of them were too strong. RPBE's error is mostly that of NH₃ and two alkanes, which it binds too weakly or not at all. In rev-vdW-DF2, 7 differences between them of over 0.2 eV (0.61 on average) were 25% off, and 100% had the right sign. So rev-vdW-DF2 missed our pass mark (0.2 eV and 25%, with differences under 50% off and 85% right in sign). Trends between faces are barely tested. No measured case had a halogen, a precursor or a large ligand, or was on Mo or a compound.", "That check is of clean faces. Among spectators only two values were checked, water's binding among O on Ru and CO's barrier to burning among O on Rh (with 0.44 of a layer, against the measured 0.5), and the mean absolute error was 0.18 eV (20% of the mean size) in rev-vdW-DF2, 0.33 (37%) in r²SCAN+rVV10, 0.18 (21%) in optB88-vdW and 0.27 (30%) in RPBE. These are too few for a pass.", "A lower arrangement may exist. A fragment that is no step's reactant has seldom had such a start.", "Of 161 random states and tops on covered faces, a search twice as long from another seed found one lower by over 0.1 eV for 29 (18%), by 1.12 eV at most, and only a higher one for 25. It found one for 1 of the 2 that had none.", "In 14 random cases with no spin in the narrower cells, VASP's r²SCAN+rVV10 gave the saddles' heights over their two ends within 0.008 eV of this program's on average (1.0% of their mean size), and 0.04 eV at worst."], "search": "The learned potential PET-MAD relaxed 73 starts, and then 32 changes to the lowest. Some were set aside, as a spectator broke up (1 start). Another learned potential relaxed the lowest again. DFT relaxed 4 of the proposed structures.", "reaction": "CH3CH(CH3)OH(g) → CH3CH(CH3)OH*", "its_energy_eV": {"covered": {"rev-vdW-DF2": -0.87, "r²SCAN+rVV10": -0.88, "optB88-vdW": -1.12, "RPBE": 0.21, "range": "1.33 eV, 173% of their mean size (0.25 eV without RPBE)", "signs": "differ, but only by RPBE's"}, "clean": {"rev-vdW-DF2": -0.91, "r²SCAN+rVV10": -1.1, "optB88-vdW": -0.97, "RPBE": -0.02}}, "rise_from_the_clean_face_eV": {"rev-vdW-DF2": 0.04, "r²SCAN+rVV10": 0.23, "optB88-vdW": -0.16, "RPBE": 0.23, "range": "0.39 eV, 236% of their mean size (0.39 eV without RPBE)", "signs": "differ"}, "in_rev-vdW-DF2": {"bonded": "O to 1 Ru", "bonded_on_the_clean_face": "O to 1 Ru", "bonds_to_the_slab_Å": {"O11–Ru(s)": [2.19]}, "own_bonds_Å": {"C1–C5": 1.52, "C5–C7": 1.52, "C5–O11": 1.45}, "bader_charge_e": 0.02, "bader_charges_e": {"C1": 0.0, "C5": 0.48, "C7": 0.01, "O11": -1.11}, "work_function_eV": {"the_layer_alone": 3.63, "with_it": 3.45}, "wavenumbers_cm-1": "81 86 96 110 148 246 271 322 377 416 519 803 884 900 908 919 1093 1118 1141 1282 1307 1330 1343 1361 1424 1432 1442 1456 2863 2904 2915 2931 2980 2988 2996 3025", "to_the_nearest_spectators_Å": ["H12–O(l) 1.64", "H4–H(l) 2.40", "H4–O(l) 2.41"], "structure_Å": "C1 0.00 0.00 3.44; H2 0.60 0.85 3.83; H3 0.01 -0.79 4.21; H4 0.49 -0.38 2.54; C5 -1.43 0.43 3.16; H6 -2.00 -0.42 2.75; C7 -2.12 1.00 4.39; H8 -3.14 1.33 4.15; H9 -2.18 0.23 5.18; H10 -1.55 1.85 4.80; O11 -1.48 1.41 2.09; H12 -0.99 2.28 2.28; Ru(s) -1.52 1.19 -0.09; O(l) -0.46 3.79 1.94; H(l) -0.19 -2.68 2.51; O(l) 2.81 -0.64 1.89"}, "notes": ["Some of the clean face's values are from a cell of another width."], "run_times": ["a search for a fragment's layers with the learned potential PET-MAD (226 atoms): 8,138 s on 16 vCPUs (AMD EPYC).", "anneals by molecular dynamics, and relaxations with a learned potential, and not DFT (156 atoms): 108 s on one shared H100.", "relaxations with a learned potential, and not DFT, 2 runs (156 to 168 atoms): 3 to 4 s each on one shared H100.", "rev-vdW-DF2 relaxation of a slab in our DFT code, 8 runs (156 to 168 atoms): 301 to 1,219 s each on 16 vCPUs (AMD EPYC, Intel Xeon).", "a run of our DFT code that needed more memory (156 atoms): 382 s on 16 vCPUs (AMD EPYC).", "rev-vdW-DF2 single point on a slab in our DFT code, with a search for lower electronic states (156 atoms): 546 s on 32 vCPUs (AMD EPYC).", "a search for a fragment's poses with the learned potential PET-MAD (112 atoms): 652 s on 16 vCPUs (Intel Xeon).", "a search for a fragment's poses among spectators with the learned potential PET-MAD (168 atoms): 937 s on 16 vCPUs (Intel Xeon).", "rev-vdW-DF2 single point on a slab in our DFT code, with a search for lower electronic states, 3 runs (156 to 168 atoms): 96 to 1,074 s each on 16 vCPUs (AMD EPYC).", "r²SCAN+rVV10 single point on a slab in our DFT code, with a search for lower electronic states, 2 runs (156 to 168 atoms): 358 to 575 s each on 16 vCPUs (AMD EPYC).", "optB88-vdW single point on a slab in our DFT code, with a search for lower electronic states, 2 runs (156 to 168 atoms): 173 to 174 s each on 16 vCPUs (AMD EPYC).", "RPBE single point on a slab in our DFT code, with a search for lower electronic states, 2 runs (156 to 168 atoms): 114 to 143 s each on 16 vCPUs (AMD EPYC).", "rev-vdW-DF2 force constants of an adsorbate by finite differences in our DFT code, 2 runs (168 atoms): 1,802 to 2,021 s each on 16 vCPUs (AMD EPYC)."]}